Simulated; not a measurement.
{"formula": "Na2SnBr5", "space_group": "Cmcm", "property": "optical response and colour of a metal", "method": {"name": "r²SCAN+rVV10", "program": "dft", "known_error": "In our tests on 21 metals, its reflectance near 633 nm missed the measured one by 4 percentage points in the median, but by 19 to 28 in copper, TiN and AuAl₂, and in an earlier test by 38 in VN."}, "notes": ["The spectrum is that of independent particles, without local fields or spin–orbit coupling. The free electrons' damping isn't calculated, but taken as 0.1 eV. The transitions between bands are smeared by 0.1 eV, and their lifetimes, which would smooth peaks and dips, are left out.", "A reflectance is a flat surface's at normal incidence, and the colour is that of its mirror reflection in daylight. They and ε are means over polarisations. The film is free-standing and has that mean ε, and the sunlight is AM1.5G. The sphere is far smaller than the wavelength, and a value for a range is a mean over photon energy.", "The lowest plasmon is taken as the first energy at which ε₁ rises through zero with an ε₂ under 2, or under 5 if that zero is sharp. The strongest peak of energy loss can lie far higher."], "caution": "The crystal's structure or ground state is in some doubt; see the notes after the results.", "values": {"unscreened_plasma_energy_of_free_electrons_eV": 1.53, "least_unscreened_plasma_energy_over_polarisations_eV": 0.34, "polarisation_of_plasmon_and_onset": "along a", "lowest_plasmon_eV": 1.21, "interband_onset_eV": 3.09, "width_of_clear_window_above_plasmon_eV": 1.88, "reflectance_percent": {"450 nm": 10, "550 nm": 10, "633 nm": 11, "650 nm": 11}, "permittivity_at_633_nm": {"ε1": 3.8, "ε2": 1.1}, "interband_ε2": {"0.5 eV": 1.9, "0.75 eV": 0.0, "1 eV": 0.0, "1.25 eV": 0.0, "1.5 eV": 0.05, "2 eV": 1.1, "3 eV": 0.76, "5 eV": 2.6}, "colour_CIELAB": {"L*": 39, "a*": 1, "b*": 0, "C*": 1}, "sunlight_absorbed_by_an_opaque_piece_percent": 85, "daylight_through_a_10_nm_film_percent": 88, "width_of_hyperbolic_range_eV": 0.56, "absorption_of_a_small_sphere_in_water_um2_per_um3": {"400 to 700 nm": 4.5, "700 to 1350 nm": 2.5}, "mean_interband_ε2_from_800_to_2500_nm": 0.14}, "structure": {"cell": {"a": 5.638, "b": 13.753, "c": 13.652}, "sites": [["Na", "8f", 0, 0.1631, 0.0643], ["Sn", "4c", 0, 0.813, 0.25], ["Br", "4c", 0, 0.2912, 0.25], ["Br", "8f", 0, 0.0499, 0.6134], ["Br", "8f", 0, 0.3236, 0.5926]], "relaxed_in": "r²SCAN+rVV10", "starting_structure": "a calculated one from the Alexandria database"}, "ground_state": {"method": "r²SCAN+rVV10", "program": "dft", "energy_above_hull_meV_per_atom": 94, "magnetic_order": "none"}, "notes_on_the_results": {"notes": ["The free electrons' plasma energy is 1.53 eV (2.4 along a, 0.3 along b and 1.1 along c). The plasmon is given for light polarised along a, where the crystal conducts best. With the transitions between bands, the lowest plasmon lies at 1.21 eV, where that polarisation's ε₁ rises through zero and ε₂, with the free electrons' part, is 0.31. By axis, the lowest plasmons are: 1.21 eV along a, 0.64 eV along b and 0.54 eV along c.", "Up to 8 eV, the mean ε₂ of the transitions between bands has local peaks of 1.1 at 2.1 eV, 3.3 at 4.5 eV and 3.7 at 6.4 eV. For light polarised along a, the ε₂ of the transitions between bands first reaches 1 at 3.09 eV. It stays under 1 from the plasmon up to 3.09 eV, which is a clear window of 1.88 eV.", "At 633 nm, depending on the polarisation, it reflects 7% along a, 13% along b and 14% along c, a contrast of 8 points by the unrounded values.", "Between 0.5 and 5 eV, a small sphere of it in water absorbs with its most prominent peak at 0.88 eV, where its cross-section for each volume is 38 μm² per μm³ and ε is −3.4 + 0.81i for the polarisation that absorbs most. The sphere's plasmon needs ε₁ near −3.5 and a small ε₂.", "From 0.59 eV to 1.15 eV the crystal is hyperbolic: ε₁ is negative for one polarisation and positive for another, and in both larger in size than ε₂. The loss matters least at 0.71 eV, where ε is −7.2 + 1.5i along a, 1.2 + 0.09i along b and 1.8 + 0.35i along c. Its lower end is set by the positive ε₁, and just beyond it ε is 0.54 + 0.64i along c. Its upper end is set by the negative ε₁, and just beyond it ε is −0.35 + 0.36i along a.", "The remaining notes are on the crystal's structure and ground state.", "In our runs, under 1% of the halogen-rich crystals that began from a measured structure were metals without moments. So the real crystal may distort, split its valences or take moments, and have a gap, though HSE06 seldom opened one in such a metal's own structure."]}, "run_times": {"this_property": ["r²SCAN+rVV10 single point with independent-particle optics (16 atoms, 144 k-points, 209 bands, k·p interpolation between the k-points): 75 s on 16 vCPUs (Intel Xeon)."]}}